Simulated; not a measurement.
{"formula": "ZrPd5Zn", "space_group": "P4/mmm", "property": "Bader charges", "method": {"name": "r²SCAN, with Bader's analysis of the density", "program": "our DFT code", "known_error": "In our tests on over 100 crystals, our DFT code's and VASP's mean charges of an element differed by 0.01 e in the median, and by about 0.3 e at most, in perchlorates, where our DFT code's match a calculation with all the electrons."}, "notes": ["Sites are numbered by element in the order of the structure's list, and are given only where an element's atoms differ by 0.05 e or more.", "A Bader charge is not an oxidation state: in a salt it's usually smaller, and in an alloy it also counts how the atoms share the space.", "Our own script averages the atoms' charges, and gives any maximum of the density on a bond between two like atoms of a non-metal or metalloid to those atoms.", "Electrons between the atoms, as in an electride, count as an atom's unless the density has a maximum there."], "values": {"mean_charges_e": {"Zr": 1.83, "Pd": -0.45, "Zn": 0.43}, "charges_of_unlike_sites_e": {"Pd1": -0.51, "Pd2": -0.44}, "mean_basin_volumes_Å3": {"Zr": 12.4, "Pd": 17.8, "Zn": 11.4}}, "structure": {"cell": {"a": 4.038, "c": 6.93}, "sites": [["Zr", "1a", 0, 0, 0], ["Pd", "1c", 0.5, 0.5, 0], ["Pd", "4i", 0, 0.5, 0.2799], ["Zn", "1d", 0.5, 0.5, 0.5]], "relaxed_in": "r²SCAN", "starting_structure": "a calculated one from the Alexandria database"}, "ground_state": {"method": "r²SCAN", "program": "our DFT code", "energy_above_hull_meV_per_atom": 83, "magnetic_order": "none"}, "run_times": {"this_property": ["Our DFT code, r²SCAN single point with Bader charges (7 atoms, 720 k-points): 21 s on 4 vCPUs (Intel Xeon)."]}}